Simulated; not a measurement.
{"material": "amorphous Al₆₅Ca₁₉B₁₆ oxynitride with 38% N", "nominal_atomic_percent": {"Al": 29.81, "B": 7.34, "Ca": 8.71, "N": 20.57, "O": 33.57}, "how_its_cells_were_made": "The learned potential PET-MAD-S 1.6 cooled 6 melts of about 98 atoms (starting temperature 3300 to 3900 K) at 90 to 110 K/ps, with its pressure corrected to DFT's, to 45% of their starting temperature, and then to 300 K in a few ps. VASP, in r²SCAN+rVV10 without spin, then relaxed each glass's atoms and volume at 0 K. Springs kept the hot anions from pairing. So fast a quench leaves more disorder than a real glass has, and the composition may really crystallise or unmix.", "caution": "Some of these results are doubtful; see the notes after them.", "cells": 6, "density": {"method": "The volume that VASP's r²SCAN+rVV10 gave after the learned potential's quench.", "known_error": "It was 4% from the measured density (root mean square) in 45 oxide glasses and dense films.", "g_per_cm3": 2.89}, "thermal_conductivity": {"method": "Calculated by the harmonic theory of Allen and Feldman, in r²SCAN+rVV10 without spin, by our plane-wave PAW DFT code. That relaxed each cell's atoms again at its volume, to 0.003 eV/Å, and found its force constants by perturbation theory, at 500 eV and Γ. They were interpolated to 4×4×4 wavevectors, with the long-ranged forces of the Born charges. A mode's diffusivity sums its couplings to the others by the heat flux, and we gave that sum's delta function a Gaussian's standard deviation of 1.5 to 1.6 meV, which is four spacings of the lower half of the modes. The modes have Bose–Einstein statistics, and the structure is frozen at every temperature. Anharmonicity, the long free paths of sound waves, any electrons' heat and a film's interfaces are left out.", "known_error": "It usually reads low, and it failed its check on films. For about 55 bulk oxide glasses at room temperature, it gave a median 0.8 of the measured value, and 0.65 to 1.1 for eight in ten. About a quarter of those were measured as diffusivities, which we multiplied by our own heat capacities. For 19 oxide and nitride films the median was 0.8 too, but that range was 0.5 to 1.6, and it predicted the changes between one laboratory's films no better than assuming none. In–Zn and In–Ga–Zn oxides read 0.45 to 0.75, and no oxide of Hf or Zr could be checked. Other temperatures are nearly unchecked, and the cold values can be much lower still, as Si₃N₄'s was at 100 K.", "numerical_tests": "In tests on three to fourteen oxide cells each, other k-points, a higher cutoff or HSE06 moved the value at 300 K by under 2%. Twice the atoms moved Al₂O₃'s by 2%, and SiO₂'s by −1 ± 8%. VASP's force constants, with our own sum, agreed within 3% in two cells.", "cautions": ["Some of these results are doubtful; see the notes after them."], "at_300_k_w_per_m_k": 1.11, "its_standard_error_over_the_cells": 0.007, "by_cell_at_300_k_w_per_m_k": {"1": 1.13, "2": 1.1, "3": 1.11, "4": 1.09, "5": 1.12, "6": 1.13}, "thermal_diffusivity_at_300_k_mm2_per_s": 0.501, "by_temperature_w_per_m_k": {"100 K": 0.484, "150 K": 0.727, "200 K": 0.9, "250 K": 1.02, "300 K": 1.11, "400 K": 1.23, "500 K": 1.3, "600 K": 1.34}, "notes_on_the_results": {"cautions": ["In cell 6, some interpolated modes away from Γ are imaginary, and are left out."]}}, "minimum_thermal_conductivity": {"method": "Cahill and Pohl's formula, for comparison, with the speeds of sound from Voigt's averages of VASP's r²SCAN+rVV10 elastic constants. For those a learned potential proposed how the ions follow a strain.", "known_error": "For about 75 oxides and nitrides, the value at 300 K was a median 1.0 times the measured one, and 0.7 to 1.6 for eight in ten. Such cells' Young's moduli average about a fifth under the measured ones, so the speeds are probably a tenth low.", "longitudinal_and_transverse_speeds_km_per_s": [7.61, 4.2], "at_300_k_w_per_m_k": 1.3, "at_high_temperature_w_per_m_k": 1.7}, "thermodynamics": {"method": "Our harmonic sums over the same r²SCAN+rVV10 modes of our DFT code, at constant volume.", "known_error": "They weren't checked against measurements. They leave out anharmonicity, expansion, the glass transition and the configurational entropy.", "heat_capacity_j_per_g_k": {"100 K": 0.246, "150 K": 0.412, "200 K": 0.556, "250 K": 0.675, "300 K": 0.771, "400 K": 0.907, "500 K": 0.993, "600 K": 1.05}, "vibrational_entropy_at_300_k_j_per_k_and_mole_of_atoms": 13.9, "zero_point_energy_mev_per_atom": 93.8}, "vibrations": {"method": "Our sums over the same harmonic r²SCAN+rVV10 modes and Allen–Feldman diffusivities of our DFT code, with the cells pooled. A participation ratio is 1 where all atoms share a mode's energy equally.", "known_error": "They weren't checked against measurements. In four cells of various glasses, VASP's wavenumbers agreed within about 5 cm⁻¹ (root mean square). So small a cell describes the lowest band poorly, and overstates a localised mode's participation ratio.", "columns": ["per cent of the modes", "their mean diffusivity in mm²/s", "per cent of the conductivity at 300 K", "their mean participation ratio at Γ", "per cent of the infrared intensity at Γ, by the Born charges of every cell"], "by_wavenumber_per_cm": {"0 to 100": [3.4, 1.002, 10.7, 0.19, 0.7], "100 to 200": [12.3, 0.677, 25.0, 0.35, 2.5], "200 to 300": [14.4, 0.615, 24.6, 0.46, 4.2], "300 to 400": [13.7, 0.527, 18.1, 0.46, 6.3], "400 to 500": [10.4, 0.388, 8.8, 0.4, 7.2], "500 to 600": [9.6, 0.288, 5.0, 0.34, 10.1], "600 to 700": [10.7, 0.229, 3.6, 0.32, 16.4], "700 to 800": [10.0, 0.204, 2.4, 0.24, 18.5], "800 to 900": [6.9, 0.213, 1.4, 0.17, 10.6], "900 to 1000": [3.0, 0.128, 0.3, 0.08, 4.0], "1000 to 1100": [1.7, 0.043, 0.0, 0.05, 3.1], "1100 to 1200": [1.0, 0.066, 0.0, 0.04, 3.8], "1200 to 1300": [1.4, 0.094, 0.0, 0.04, 5.8], "1300 to 1400": [0.9, 0.067, 0.0, 0.03, 3.5], "1400 to 1500": [0.4, 0.033, 0.0, 0.02, 1.6], "1700 to 1800": [0.2, 0.068, 0.0, 0.02, 1.7]}}, "dielectric_response": {"method": "Perturbation theory in r²SCAN+rVV10 by our DFT code, on a shifted 2×2×2 mesh, with the ions' part from the harmonic modes at Γ. One soft mode can dominate that part in a cell, so these are medians over every cell.", "known_error": "These weren't themselves checked against measurements. In 356 oxide cells both constants were a median 2% above those of a method in VASP, whose static constant erred by about 25% against measured oxides. That one was 1.6 to 1.8 times too high for five of nine films with much La or Zr, and only 0.4 to 0.6 of the four highest measured constants, those of Nb₂O₅, SrTa₂O₆, LaLuO₃ and a bismuth borate.", "electronic_dielectric_constant": 3.29, "static_dielectric_constant": 10.0, "mean_born_charges_e": {"Al": 2.58, "B": 1.94, "Ca": 2.41, "N": -2.24, "O": -1.96}}, "notes_on_the_results": {"caution": ["In these cells, as last relaxed in r²SCAN+rVV10 by our DFT code, boron has only two neighbours within 2 Å at 4 of 43 sites. The learned potential's fast quench often leaves such atoms, which a real glass needn't have. In r²SCAN+rVV10, cells with them typically have a harmonic mode at 1,800 to 2,100 cm⁻¹, which cells without them lack."]}, "run_times": ["r²SCAN+rVV10 relaxation, perturbation theory with a field and Allen–Feldman sums in our DFT code, 6 runs (96 to 103 atoms): 326 to 386 s each on 16 vCPUs (AMD EPYC)."]}